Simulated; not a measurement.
{"formula": "Ag2F5", "space_group": "C2/m", "property": "band gap and magnetic moments under pressure", "method": {"name": "r²SCAN, from cells of slightly less and more volume with the shape and atoms relaxed, at 0 K", "program": "dft", "known_error": "In our tests of r²SCAN on nine mostly stiff crystals without moments, the gap's dE/d ln V was on average 1.0 eV from the measured one and its dE/dP 7 meV per GPa, though a soft crystal's error per GPa can be many times that, and those tests say nothing of a magnet's slopes."}, "notes": ["The remaining notes are on the crystal's structure and ground state.", "r²SCAN can choose the wrong magnetic order, or give one to a crystal that really has none."], "caution": "Some of these results are doubtful; see the notes after them.", "structure": {"cell": {"a": 7.89, "b": 12.717, "c": 4.899, "beta": 125.93}, "sites": [["Ag", "2a", 0, 0, 0], ["Ag", "2b", 0, 0.5, 0], ["Ag", "4f", 0.25, 0.25, 0.5], ["F", "4g", 0, 0.1532, 0], ["F", "4h", 0, 0.2863, 0.5], ["F", "4i", 0.2985, 0, 0.2865], ["F", "8j", 0.2166, 0.39, 0.2305]], "relaxed_in": "r²SCAN", "starting_structure": "a calculated one from the Alexandria database"}, "values": {"gap_slope_with_pressure_meV_per_GPa": null, "gap_slope_with_log_volume_eV": null, "least_direct_gap_slope_with_log_volume_eV": -1.89, "log_moment_slope_with_log_volume": -1.06, "hydrostatic_bulk_modulus_GPa": 28.0}, "ground_state": {"method": "r²SCAN", "program": "dft", "energy_above_hull_meV_per_atom": 0, "band_gap_eV": 0.34, "magnetic_order": "antiferromagnetic"}, "notes_on_the_results": {"notes": ["With 1% less and more volume (steps of 0.01 in ln V), and the shape and atoms relaxed, in the same magnetic order, the pressure changes by +0.30 and −0.26 GPa, which is a bulk modulus of 28.0 GPa. Each 1% of volume changes a by 0.25%, b by 0.18% and c by 0.69%, and the angles too.", "The r²SCAN gap changes by +12 meV when squeezed and by −17 meV when stretched. Those make no single slope. The squeezed side alone gives a dE/d ln V of −1.25 eV and the stretched side −1.75, and neither counts as a result.", "The least direct gap changes by +17 meV when squeezed and by −21 meV when stretched, so its dE/d ln V is −1.89 eV and its dE/dP is 67.7 meV per GPa.", "The integral of the spin density's size, which is 0.09 μB per atom, changes by +1.01% when squeezed and by −1.11% when stretched, so d ln m/d ln V is −1.06.", "The remaining notes are on the crystal's structure and ground state.", "The crystal's relaxation began in space group P-1 with 14 atoms in the primitive cell, and ended within 0.03 Å of the higher symmetry of space group C2/m.", "Without a U, the gap in r²SCAN of a compound with moments on an open d shell can be several times too narrow."]}, "run_times": {"this_property": ["r²SCAN relaxation in a fixed cell, 11 runs (28 atoms, 120 k-points, spin-polarised): from 42 s (1 step) to 1.9 min (7 steps) on 16 vCPUs (AMD EPYC), summing to 14 min.", "r²SCAN single point with band energies, 3 runs (28 atoms, 120 k-points, bands at 78 k-points, spin-polarised): 48 to 62 s each on 16 vCPUs (AMD EPYC), summing to 2.6 min.", "Together these used 4.4 vCPU-hours."]}}